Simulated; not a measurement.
{"formula": "Ta2FeNi", "space_group": "Amm2", "property": "optical response and colour of a metal", "method": {"name": "r²SCAN", "program": "dft", "known_error": "In our tests on 21 metals, its reflectance near 633 nm missed the measured one by 4 percentage points in the median, but by 19 to 28 in copper, TiN and AuAl₂, and in an earlier test by 38 in VN."}, "notes": ["The spectrum is that of independent particles, without local fields or spin–orbit coupling. The free electrons' damping isn't calculated, but taken as 0.1 eV. The transitions between bands are smeared by 0.1 eV, and their lifetimes, which would smooth peaks and dips, are left out.", "A reflectance is a flat surface's at normal incidence, and the colour is that of its mirror reflection in daylight. They and ε are means over polarisations. The film is free-standing and has that mean ε, and the sunlight is AM1.5G. The sphere is far smaller than the wavelength, and a value for a range is a mean over photon energy.", "The lowest plasmon is taken as the first energy at which ε₁ rises through zero with an ε₂ under 2, or under 5 if that zero is sharp. The strongest peak of energy loss can lie far higher. Over 8 eV ε₁ often grazes zero, so the plasmon can be many eV wide, and another zero could have counted. Its energy hasn't been tested against measurement.", "The remaining notes are on the crystal's structure and ground state.", "r²SCAN puts the magnetic metals Cr, Fe and Co too low in energy beside many of their compounds, so one that has been made can seem unstable, most of all where that element is among its competing phases."], "structure": {"cell": {"a": 4.026, "b": 2.972, "c": 9.496}, "sites": [["Ta", "2a", 0, 0, 0], ["Ta", "2b", 0.5, 0, 0.2884], ["Fe", "2a", 0, 0, 0.7386], ["Ni", "2b", 0.5, 0, 0.5625]], "relaxed_in": "r²SCAN", "starting_structure": "a calculated one from the Alexandria database"}, "values": {"unscreened_plasma_energy_of_free_electrons_eV": 2.33, "least_unscreened_plasma_energy_over_polarisations_eV": 1.89, "polarisation_of_plasmon_and_onset": "along b", "lowest_plasmon_eV": 18.93, "interband_onset_eV": null, "reflectance_percent": {"450 nm": 53, "550 nm": 54, "633 nm": 56, "650 nm": 56}, "permittivity_at_633_nm": {"ε1": 6.1, "ε2": 27}, "interband_ε2": {"0.5 eV": 75, "0.75 eV": 53, "1 eV": 46, "1.25 eV": 42, "1.5 eV": 32, "2 eV": 27, "3 eV": 25, "5 eV": 16}, "colour_CIELAB": {"L*": 79, "a*": 0, "b*": 1, "C*": 1}, "sunlight_absorbed_by_an_opaque_piece_percent": 41, "daylight_through_a_10_nm_film_percent": 17, "width_of_hyperbolic_range_eV": 0.0, "absorption_of_a_small_sphere_in_water_um2_per_um3": {"400 to 700 nm": 9.5, "700 to 1350 nm": 3.6}, "mean_interband_ε2_from_800_to_2500_nm": 47}, "ground_state": {"method": "r²SCAN", "program": "dft", "energy_above_hull_meV_per_atom": 124, "magnetic_order": "none"}, "notes_on_the_results": {"notes": ["The free electrons' plasma energy is 2.33 eV (2.4 along a, 2.6 along b and 1.9 along c). The plasmon is given for light polarised along b, where the crystal conducts best. That polarisation's ε₁ first rises through zero at 0.20 eV, but with an ε₂ of 157 that is too damped to count as a plasmon. The lowest zero that is sharp, or has little loss, is the plasmon at 18.93 eV.", "For light polarised along b, the ε₂ of the transitions between bands is already over 1 at 0.3 eV, the lowest energy that is looked at, so no onset is given. A clear window, in which it stays under 1 just above the plasmon, is looked for only where the plasmon lies under 5 eV.", "The absorption of a small sphere of it in water has no strong, clear peak between 0.5 and 5 eV, but rises to 33 μm² per μm³ by 5 eV. The sphere's plasmon needs ε₁ near −3.5 and a small ε₂.", "From 3.70 eV to 4.32 eV, ε₁ is negative for one polarisation and positive for another, and that is the widest of several such stretches. But to count as hyperbolic it has to be larger in size than ε₂ in both, and no such range is 0.05 eV wide. Within that stretch it comes nearest at 3.96 eV, where ε is −2.5 + 14i along a, 2.6 + 17i along b and 0.87 + 15i along c."]}, "run_times": {"this_property": ["r²SCAN single point with independent-particle optics (4 atoms, 1,050 k-points, 525-point k-mesh for the optics, 70 bands, k·p interpolation between the k-points): 58 s on 4 vCPUs (AMD EPYC)."]}}